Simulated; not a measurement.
{"formula": "PdH", "space_group": "Fm-3m", "property": "relaxed structure and ground state", "method": {"name": "PBE", "program": "dft", "in_general": "The crystal is relaxed with density functional theory in a plane-wave PAW code, using PBE, a GGA functional, with spin. DFT starts from a learned potential's guess (PET-MAD or PET-OMat) where that lies near the starting structure, and from the starting structure too where the guess goes far. A few collinear magnetic orders are tried wherever a moment survives, and the relaxation keeps the starting symmetry unless such an order lowers it. All this is at 0 K, for perfectly ordered crystals, without zero-point energy, spin–orbit coupling, a Hubbard U or long-range dispersion forces."}, "values": {"volume_Å3_per_atom": 8.82, "density_g_per_cm3": 10.12, "formation_energy_eV_per_atom": -0.061, "band_gap_eV": 0.0, "magnetic_order": "none"}, "structure": {"cell": {"a": 4.132}, "sites": [["Pd", "4a", 0, 0, 0], ["H", "4b", 0.5, 0.5, 0.5]], "relaxed_in": "PBE", "starting_structure": "a measured one from the Crystallography Open Database", "before_relaxation": {"space_group": "Fm-3m", "cell": {"a": 4.085}, "sites": [["Pd", "4a", 0, 0, 0], ["H", "4b", 0.5, 0.5, 0.5]]}}, "measured": ["Measured at an unlisted temperature: a = 4.085 Å (Schirber and Morosin, Physical Review B 12, 117, 1975; COD 1539199). The relaxed volume is 3.5% larger."], "notes_on_the_results": {"notes": ["Relaxed PdH: space group Fm-3m, 2 atoms in the primitive cell, 8.82 Å³ per atom, 10.12 g/cm³", "Neighbours: Pd has 6 H at 2.07 Å and 12 Pd at 2.92 Å [PdH₆ octahedron]. H has 6 Pd at 2.07 Å.", "Formation energy: −0.061 eV per atom, from fcc Pd (space group Fm-3m) and H₂ molecules.", "Magnetism: no moments. No lower state came from starting with parallel spins.", "Band gap (PBE): none, so it is a metal. The density of states at the Fermi level, averaged over about 0.1 eV, is 0.25 per eV per atom."]}, "run_times": {"this_calculation": ["PBE single point, 4 runs (2 atoms): from 3 s (14×14×14 k-mesh, spin-polarised, light settings) to 6 s (8×8×8 k-mesh, spin-polarised) on 4 vCPUs, summing to 17 s.", "PBE relaxation, 2 runs (2 atoms, 4 steps): 3 s (17×17×17 k-mesh) and 11 s (23×23×23 k-mesh) on 4 vCPUs.", "PBE single point with band energies (2 atoms, 14×14×14 k-mesh, bands at 332 k-points): 3 s on 4 vCPUs (AMD EPYC).", "Together these used 2.3 vCPU-minutes."]}}